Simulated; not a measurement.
{"formula": "Fe2RhPd", "space_group": "P4/mmm", "property": "orbital make-up of the electronic states", "method": {"name": "r²SCAN, with Löwdin's projections of the states", "program": "our DFT code", "known_error": "In our tests on 61 crystals, our DFT code and VASP agreed within 0.05 eV on a centre and 1 point on a share nine times in ten, but another choice of orbitals often changes a share by 10 to 60% of itself, and typically moves a centre by 0.1 eV, or by 0.3 for an early metal's d and 0.7 for a metal's p."}, "notes": ["Our DFT code projects the states on free atoms' orbitals, made orthogonal by Löwdin's method, and our own script averages over energy, so counts and shares are approximate.", "A shell's centre is the mean energy of the middle 80% of its filled states, over all its element's atoms, and its marks are the means around their 10% and 90% points. Its count includes its share of the bonds, so a formally empty shell has one too.", "Energies are from the Fermi level, and states are counted down to −12 eV. A shell may have gaps between its marks, so its centre is a mean and needn't be a level. Weight in a distant band can pull a mark far out, and the centre too.", "Densities of states are of both spins, and are converged to about 5%, except beside narrow peaks and in dips. Those at the Fermi level are averaged over about 0.1 eV, so beside a steep edge they take in its tail.", "The rest of the states lies in shells that aren't named, such as most elements' outer s, or in no orbital, as between the atoms. Most metals' empty p shells aren't projected on, so their neighbours' counts and shares take in part of that weight.", "The remaining notes are on the crystal's structure and ground state.", "r²SCAN puts the magnetic metals Cr, Fe and Co too low in energy beside many of their compounds, so one that has been made can seem unstable, most of all where that element is among its competing phases.", "r²SCAN can give a metal moments that are too large, or that the real one lacks, and can choose the wrong order."], "caution": "The crystal's structure or ground state is in some doubt; see the notes after the results.", "structure": {"cell": {"a": 4.003, "c": 3.402}, "sites": [["Fe", "2e", 0, 0.5, 0.5], ["Rh", "1a", 0, 0, 0], ["Pd", "1c", 0.5, 0.5, 0]], "relaxed_in": "r²SCAN", "starting_structure": "a calculated one from the Alexandria database"}, "values": {"filled_shells": {"Fe 3d": {"electrons_per_atom": 6.5, "centre_eV": -3.65, "lower_mark_eV": -5.5, "upper_mark_eV": -1.1}, "Rh 4d": {"electrons_per_atom": 8.4, "centre_eV": -2.86, "lower_mark_eV": -5.3, "upper_mark_eV": -1.2}, "Pd 4d": {"electrons_per_atom": 9.3, "centre_eV": -3.77, "lower_mark_eV": -5.6, "upper_mark_eV": -1.7}}, "states_at_the_fermi_level_per_eV_per_atom": 0.77, "mean_states_per_eV_per_atom_in_ranges_from_the_fermi_level": {"−1.5 to 0 eV": 0.74, "−0.3 to 0 eV": 0.66, "0 to 0.3 eV": 0.83, "0 to 1.5 eV": 1.03}, "shares_at_the_fermi_level_percent": {"Fe 3d": 68, "Rh 4d": 10, "Pd 4d": 8, "the rest": 14}, "states_at_the_fermi_level_per_eV_per_atom_of_its_element": {"Fe 3d": 1.05, "Rh 4d": 0.3, "Pd 4d": 0.25}}, "ground_state": {"method": "r²SCAN", "program": "our DFT code", "energy_above_hull_meV_per_atom": 67, "magnetic_order": "ferromagnetic"}, "notes_on_the_results": {"notes": ["Within 1.5 eV of the Fermi level the density of states, per eV and atom and averaged over about 0.1 eV, is highest (1.35) at the lower end of that range. Within 1.5 eV of the Fermi level it is lowest (0.49) at −0.75 eV.", "The remaining notes are on the crystal's structure and ground state.", "The ground state leaves out spin–orbit coupling, which is strong on Rh, and can change or remove the moments, and with them the order and any gap."]}, "run_times": {"this_property": ["Our DFT code, r²SCAN single point with density of states (4 atoms, 810 k-points, 4,864-point k-mesh for the density of states, spin-polarised): 46 s on 4 vCPUs (Intel Xeon)."]}}